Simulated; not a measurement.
{"material": "amorphous SiO₂/largely crystalline HfO₂ with an oxide layer of 50% Gd and 50% P", "family": "dipole layers between amorphous silica and largely crystalline hafnia", "design": {"dopant": "P", "codopant": "Gd", "share": 50}, "added_cations_1e14_per_cm2": {"Gd": 3.63, "P": 3.63}, "method": "Learned potentials made this structure. NEP89 quenched the two films, and PET-MAD relaxed them, and then, with every mass set to 25 u, melted the middle of the stack at 5000 K, held it at 3200 K for 4.5 ps, cooled it to 1400 K in 9 ps and then to 100 K, and relaxed it. r²SCAN in VASP at 420 eV (PAW, Γ point, dipole correction) then relaxed it for up to 12 steps, towards 0.12 eV/Å. Atoms tagged 0 stayed where the potentials put them, and those tagged 2 moved as one body. A threshold shift is the vacuum step of a blank, which is the same stack with a layer of HfO₂, less this stack's. The learned potential is poor for open 4f shells, so it melted Y in place of Gd, and only the DFT relaxation tells the two apart. There Gd is trivalent, with its 4f electrons held in the core, so their levels are left out of the gap. In trials with P alone, no chain of bonds joined the silica to the hafnia in 3 of 16 cells. The shift of such a cell is that of two separate faces with the oxide between them, and not of a bonded gate stack. Our DFT code has no PAW file of Eu, Gd or Yb with 4f in the core, so VASP calculated these cells. The undoped ones are our DFT code's.", "check_against_measurements": "This method missed its check: for six elements, differences between mean shifts were 0.32 V off, where 0.25 was allowed and predicting no change gives 0.44. That supports a large change's direction, and not its size. The other quantities are unchecked. Measured with Gd alone, in other stacks: about −0.35 V from a cap of unknown dose, though +0.11 V without the gate's silicon overlayer (Caraveo-Frescas et al., Applied Physics Letters, 2012). No measured shift was compared for P.", "limits": "There is no silicon channel, gate metal or fixed charge, and the layer was put at the interface by hand. The potentials have no explicit long-range electrostatics. PET-MAD's energies favour large dipoles more than r²SCAN's do, so it probably exaggerates differences between layers. The slab's free faces can set its gap. The melt's height is fixed by an assumed volume for each oxide, which the added thickness mostly repeats.", "note": "This is one small glass. Its step scatters from glass to glass by 0.6 to 1.2 V, depending on the layer, so only the mean of many is a prediction. A state's shares are of its weight inside VASP's PAW spheres, and another division would give other shares.", "zero_of_the_shifts": "The blank only adds HfO₂ to HfO₂, which should shift nothing, yet its vacuum step lies 0.26 ± 0.05 V from that of the stack with no layer, for an unknown cause. So the zero of these shifts is unsure by about that much, and those from the blank were mostly more negative than the measured ones.", "threshold_shift_of_all_cells_V": {"mean": -0.364, "standard_error": 0.089, "cells": 127, "mean_from_the_stack_with_no_layer": -0.092}, "r2SCAN": {"vacuum_step_hafnia_less_silica_eV": -1.307, "slab_gap_eV": 3.961, "highest_filled_state_shares": {"O": 0.97, "Si": 0.0, "Hf": 0.0, "Gd": 0.01, "P": 0.01}, "lowest_empty_state_shares": {"O": 0.15, "Si": 0.0, "Hf": 0.85, "Gd": 0.0, "P": 0.0}, "threshold_shift_V": 0.217, "largest_force_left_eV_per_angstrom": 0.115, "dopants": {"Gd": {"effective_coordination_number": 5.2, "oxygen_bond_angstrom": 2.277, "share_of_its_oxygens_on_Si": 0.21, "share_of_its_oxygens_on_Hf": 0.63}, "P": {"effective_coordination_number": 3.9, "oxygen_bond_angstrom": 1.536, "share_of_its_oxygens_on_Si": 0.25, "share_of_its_oxygens_on_Hf": 0.5}}, "Si_O_Si_bridges": 44, "oxygens_on_one_Si": 8, "O_O_bonds": 0}, "structure_from_the_learned_potentials": {"cell_angstrom": [10.5, 10.5, 30.0], "elements": "O O O Si O O Si Si O O O O O O Si O O Si Si O O O Si O O Si Si Si Si O O O Si Si O O O O O O O O O Si O Si O O O O O O Si Si Si O Si O Si O Si O O Si O Si Si O O O O O O O Hf Hf O O O Hf O O O Hf O Hf Hf O O O O Hf O Hf O O Hf O Hf O Hf O O Hf O Hf O O O O O O Hf O O O O Hf Hf Hf O O O O O Hf O Hf O O O Hf Hf Hf O O Hf O Hf O O O O O O O O O O O O Gd P P O O Gd O Gd P O O O P O O O Gd", "tags": "010101000100110001111001111100000010100001110011001100111000000011110011212111122111122221111111211112222122122221112211222111121211211221221121111111111111111111111111", "positions_angstrom": [[1.491, 1.993, 8.864], [9.837, 5.161, 9.793], [9.067, 2.102, 5.359], [4.916, 9.119, 11.796], [9.126, 8.83, 7.516], [2.213, 4.412, 10.327], [10.117, 4.784, 8.24], [3.852, 3.66, 6.528], [1.049, 8.034, 7.583], [4.693, 8.561, 10.298], [8.272, 7.332, 5.516], [5.706, 0.946, 8.086], [7.273, 2.088, 9.885], [0.397, 10.123, 8.971], [5.2, 6.271, 7.142], [8.322, 10.027, 5.321], [3.523, 3.583, 8.088], [0.935, 0.824, 9.869], [10.111, 9.544, 14.158], [2.813, 2.305, 17.117], [7.84, 7.399, 10.201], [2.605, 4.09, 5.615], [10.39, 8.672, 8.519], [2.082, 0.347, 10.928], [9.381, 6.549, 11.985], [9.358, 0.58, 11.911], [7.607, 8.912, 10.797], [9.269, 6.599, 10.374], [1.323, 4.971, 5.99], [8.034, 4.657, 5.712], [4.728, 7.453, 6.136], [4.507, 6.543, 8.59], [7.152, 0.854, 8.837], [3.943, 8.838, 6.432], [2.665, 7.019, 10.254], [4.949, 4.838, 6.438], [8.022, 1.454, 12.181], [9.481, 3.463, 7.536], [6.614, 1.457, 5.64], [8.233, 0.871, 7.618], [0.058, 4.29, 5.25], [7.212, 9.935, 9.604], [3.147, 1.929, 12.964], [3.758, 7.792, 9.267], [1.112, 4.947, 7.618], [1.286, 8.006, 5.97], [10.198, 1.357, 10.773], [3.659, 2.304, 10.396], [4.82, 10.1, 6.005], [6.773, 6.34, 7.403], [4.842, 7.969, 15.772], [10.294, 7.714, 9.79], [9.26, 3.594, 5.919], [5.319, 1.043, 6.495], [2.682, 3.112, 9.384], [4.068, 8.397, 12.928], [3.353, 1.176, 11.549], [9.29, 6.03, 7.601], [9.034, 8.709, 5.892], [0.013, 8.662, 5.242], [8.076, 6.075, 6.519], [2.578, 8.879, 5.582], [1.52, 6.485, 5.493], [8.101, 0.973, 5.995], [6.524, 8.892, 12.008], [2.548, 5.729, 11.27], [0.041, 6.79, 13.031], [0.41, 8.32, 13.418], [3.565, 8.89, 8.011], [4.25, 2.17, 6.099], [4.615, 0.198, 11.713], [8.959, 9.571, 11.438], [6.905, 5.38, 24.051], [9.94, 5.272, 18.523], [4.193, 5.617, 24.151], [4.826, 8.959, 20.486], [2.175, 4.152, 20.913], [5.091, 5.967, 17.429], [2.124, 4.237, 18.271], [4.31, 1.714, 24.191], [8.217, 0.266, 24.193], [2.434, 6.758, 18.364], [7.086, 4.444, 20.814], [1.42, 8.556, 19.864], [10.225, 0.387, 13.267], [6.975, 7.308, 23.365], [1.411, 3.573, 22.582], [5.272, 7.33, 24.584], [10.491, 3.497, 24.17], [5.639, 8.923, 18.555], [3.241, 9.1, 19.247], [6.861, 8.812, 15.386], [6.17, 0.004, 20.535], [4.222, 7.798, 17.702], [8.403, 1.287, 21.753], [7.765, 6.752, 19.354], [9.568, 9.088, 23.986], [0.855, 10.27, 20.697], [3.087, 5.489, 19.89], [5.926, 10.402, 14.966], [9.746, 1.222, 20.177], [8.034, 8.066, 24.758], [8.32, 6.19, 22.22], [9.183, 5.117, 23.745], [5.7, 1.964, 22.758], [4.094, 4.205, 16.965], [2.724, 2.124, 23.109], [4.903, 5.404, 22.336], [10.246, 7.375, 19.962], [2.339, 5.03, 23.588], [2.988, 0.006, 24.35], [8.492, 9.021, 22.276], [6.395, 3.886, 22.603], [7.697, 9.208, 17.17], [3.418, 9.588, 21.956], [2.203, 7.069, 21.046], [10.266, 6.777, 24.231], [4.183, 8.944, 23.82], [6.187, 5.374, 19.208], [8.972, 8.106, 18.499], [4.64, 3.664, 24.665], [5.501, 0.025, 24.311], [8.028, 3.304, 23.649], [8.872, 9.843, 19.462], [9.423, 3.388, 20.026], [9.199, 5.437, 20.435], [8.614, 9.163, 14.476], [9.394, 1.809, 23.528], [7.121, 4.17, 17.993], [0.215, 0.36, 24.138], [4.768, 6.903, 19.924], [6.958, 0.148, 18.595], [6.837, 0.124, 22.685], [8.953, 3.545, 17.95], [4.807, 3.16, 15.436], [2.886, 7.358, 24.046], [1.697, 0.228, 22.617], [2.914, 5.24, 15.76], [1.303, 6.835, 22.839], [5.808, 8.778, 22.418], [0.366, 1.86, 21.992], [0.024, 5.171, 22.091], [0.845, 8.804, 22.954], [10.038, 6.095, 14.446], [8.515, 1.599, 18.477], [1.417, 6.136, 12.464], [0.505, 9.886, 15.532], [8.93, 4.722, 16.068], [5.648, 1.179, 17.646], [0.4, 3.189, 16.937], [8.169, 3.904, 11.417], [4.496, 3.516, 13.245], [7.382, 2.676, 11.373], [1.561, 2.792, 17.878], [1.05, 1.895, 18.973], [4.504, 4.227, 19.168], [3.393, 7.035, 14.317], [5.985, 2.78, 11.979], [0.975, 5.723, 16.943], [1.443, 9.091, 16.478], [0.672, 8.899, 17.831], [1.738, 7.703, 15.853], [2.785, 9.779, 16.657], [8.857, 6.139, 15.547], [9.49, 7.099, 16.617], [7.54, 6.684, 15.074], [3.74, 5.425, 12.37], [4.415, 0.952, 15.99]]}, "structure_after_r2SCAN": {"cell_angstrom": [10.5, 10.5, 30.0], "elements": "O O O Si O O Si Si O O O O O O Si O O Si Si O O O Si O O Si Si Si Si O O O Si Si O O O O O O O O O Si O Si O O O O O O Si Si Si O Si O Si O Si O O Si O Si Si O O O O O O O Hf Hf O O O Hf O O O Hf O Hf Hf O O O O Hf O Hf O O Hf O Hf O Hf O O Hf O Hf O O O O O O Hf O O O O Hf Hf Hf O O O O O Hf O Hf O O O Hf Hf Hf O O Hf O Hf O O O O O O O O O O O O Gd P P O O Gd O Gd P O O O P O O O Gd", "tags": "010101000100110001111001111100000010100001110011001100111000000011110011212111122111122221111111211112222122122221112211222111121211211221221121111111111111111111111111", "positions_angstrom": [[1.491, 1.993, 8.864], [9.824, 5.134, 9.785], [9.067, 2.102, 5.359], [4.96, 9.125, 11.757], [9.126, 8.83, 7.516], [2.17, 4.38, 10.211], [10.117, 4.784, 8.24], [3.852, 3.66, 6.528], [1.049, 8.034, 7.583], [4.681, 8.503, 10.299], [8.272, 7.332, 5.516], [5.706, 0.946, 8.086], [7.306, 2.06, 9.906], [0.383, 10.125, 8.963], [5.2, 6.271, 7.142], [8.322, 10.027, 5.321], [3.523, 3.583, 8.088], [0.968, 0.798, 9.859], [10.261, 9.276, 13.982], [2.962, 1.73, 16.646], [7.826, 7.366, 10.116], [2.605, 4.09, 5.615], [10.39, 8.672, 8.519], [2.174, 0.271, 10.821], [9.357, 6.518, 11.926], [9.381, 0.506, 11.907], [7.608, 8.871, 10.736], [9.248, 6.578, 10.322], [1.323, 4.971, 5.99], [8.034, 4.657, 5.712], [4.728, 7.453, 6.136], [4.507, 6.543, 8.59], [7.152, 0.854, 8.837], [3.943, 8.838, 6.432], [2.6, 7.02, 10.151], [4.949, 4.838, 6.438], [8.052, 1.387, 12.186], [9.481, 3.463, 7.536], [6.614, 1.457, 5.64], [8.233, 0.871, 7.618], [0.058, 4.29, 5.25], [7.182, 9.92, 9.582], [3.192, 1.743, 12.931], [3.743, 7.792, 9.243], [1.112, 4.947, 7.618], [1.286, 8.006, 5.97], [10.276, 1.311, 10.829], [3.664, 2.323, 10.402], [4.82, 10.1, 6.005], [6.773, 6.34, 7.403], [5.06, 7.506, 15.447], [10.288, 7.694, 9.772], [9.26, 3.594, 5.919], [5.319, 1.043, 6.495], [2.683, 3.079, 9.353], [4.024, 8.549, 12.906], [3.424, 1.105, 11.47], [9.29, 6.03, 7.601], [9.034, 8.709, 5.892], [0.013, 8.662, 5.242], [8.076, 6.075, 6.519], [2.578, 8.879, 5.582], [1.52, 6.485, 5.493], [8.101, 0.973, 5.995], [6.544, 8.778, 11.963], [2.576, 5.683, 11.093], [0.12, 6.628, 12.864], [0.62, 8.143, 13.17], [3.565, 8.89, 8.011], [4.25, 2.17, 6.099], [4.758, 0.211, 11.557], [8.966, 9.529, 11.36], [7.062, 4.764, 23.594], [10.156, 4.641, 18.128], [4.35, 5.001, 23.694], [5.008, 8.377, 20.074], [2.348, 3.539, 20.465], [5.305, 5.41, 17.025], [2.317, 3.657, 17.813], [4.467, 1.098, 23.734], [8.374, -0.351, 23.736], [2.636, 6.152, 17.927], [7.236, 3.83, 20.379], [1.618, 7.963, 19.49], [10.236, 0.216, 13.256], [7.132, 6.691, 22.908], [1.568, 2.957, 22.125], [5.428, 6.714, 24.127], [10.648, 2.881, 23.713], [5.85, 8.329, 18.195], [3.424, 8.478, 18.841], [7.055, 8.319, 15.074], [6.298, -0.553, 20.138], [4.426, 7.228, 17.351], [8.563, 0.681, 21.316], [7.947, 6.157, 18.984], [9.724, 8.471, 23.529], [1.042, 9.696, 20.252], [3.258, 4.895, 19.476], [6.227, 9.925, 14.582], [9.907, 0.643, 19.747], [8.191, 7.449, 24.301], [8.477, 5.574, 21.763], [9.34, 4.501, 23.288], [5.857, 1.348, 22.301], [4.269, 3.691, 16.608], [2.881, 1.507, 22.652], [5.06, 4.788, 21.879], [10.431, 6.795, 19.568], [2.496, 4.413, 23.131], [3.145, -0.61, 23.893], [8.649, 8.404, 21.819], [6.552, 3.269, 22.146], [7.875, 8.694, 16.849], [3.551, 8.958, 21.508], [2.396, 6.439, 20.623], [10.423, 6.161, 23.774], [4.34, 8.328, 23.363], [6.377, 4.803, 18.8], [9.112, 7.578, 18.208], [4.797, 3.048, 24.208], [5.658, -0.592, 23.854], [8.185, 2.688, 23.192], [9.006, 9.318, 19.137], [9.559, 2.788, 19.599], [9.367, 4.823, 20.006], [8.832, 8.668, 14.248], [9.552, 1.193, 23.071], [7.354, 3.635, 17.598], [0.372, -0.257, 23.681], [4.944, 6.314, 19.499], [7.104, -0.386, 18.211], [6.994, -0.492, 22.228], [9.145, 2.949, 17.519], [5.077, 2.646, 15.189], [3.043, 6.741, 23.589], [1.854, -0.389, 22.16], [3.217, 4.709, 15.218], [1.46, 6.218, 22.382], [5.965, 8.162, 21.96], [0.523, 1.259, 21.545], [0.188, 4.552, 21.644], [1.002, 8.187, 22.497], [10.214, 5.798, 14.222], [8.669, 1.027, 18.044], [1.448, 5.925, 12.285], [0.658, 9.516, 15.363], [9.132, 4.228, 15.663], [5.76, 0.573, 17.268], [0.58, 2.656, 16.463], [8.285, 3.818, 11.444], [4.427, 3.458, 13.218], [7.436, 2.634, 11.4], [1.728, 2.221, 17.404], [1.18, 1.337, 18.487], [4.691, 3.664, 18.748], [3.465, 6.838, 13.987], [6.046, 2.791, 11.987], [1.102, 5.138, 16.493], [1.586, 8.596, 16.194], [0.845, 8.381, 17.542], [1.756, 7.22, 15.513], [2.975, 9.178, 16.298], [8.988, 5.671, 15.252], [9.56, 6.564, 16.396], [7.675, 6.187, 14.753], [3.832, 5.44, 12.12], [4.594, 0.411, 15.516]]}, "run_times": ["melt and quench of 2 cells with the learned potential PET-MAD, 64 runs (168 atoms): 2,026 to 5,715 s each on 4 vCPUs (AMD EPYC, Intel Xeon).", "r²SCAN relaxation in VASP, 127 runs (168 atoms): 1,042 to 12,945 s each on 16 vCPUs (AMD EPYC, Intel Xeon).", "HSE06 single point in VASP, 4 runs (168 atoms): 2,112 to 3,821 s each on 16 vCPUs (AMD EPYC)."]}